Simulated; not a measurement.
{"formula": "C6H12PN3", "space_group": "R3m", "property": "refractive index and optical absorption", "method": {"name": "r²SCAN+rVV10 by independent particles, moved to HSE06's gap, without excitons, local fields, phonons or spin–orbit coupling", "program": "dft", "known_error": "In our tests on three crystals of molecules or rare-gas atoms the refractive index was 6 to 9% too high, partly because their relaxed cells are denser than the measured ones."}, "notes": ["The onsets rest on HSE06's gap, which is too narrow in such crystals, and leave out excitons, which lower a real edge and so take back much of that error, or reverse it. In our two tests, that gap lay 0.3 and 0.4 eV above the measured edge of absorption.", "Coordinates of k are in the reciprocal axes of the conventional cell.", "The remaining notes are on the crystal's structure and ground state.", "In a crystal of molecules, the gap in r²SCAN+rVV10 was typically 35 to 45% narrower than by G₀W₀ in our tests."], "structure": {"cell": {"a": 9.339, "c": 6.889}, "sites": [["C", "9b", 0.0847, 0.9153, 0], ["C", "9b", 0.2343, 0.7657, 0.3906], ["H", "9b", 0.0841, 0.9159, 0.1589], ["H", "9b", 0.1486, 0.8514, 0.9472], ["H", "18c", 0.1038, 0.3982, 0.3496], ["P", "3a", 0, 0, 0.582], ["N", "9b", 0.2456, 0.7544, 0.6018]], "relaxed_in": "r²SCAN+rVV10", "starting_structure": "a measured one from the Crystallography Open Database"}, "values": {"refractive_index_at_long_wavelengths": 1.75, "electronic_permittivity": 3.06, "refractive_index_at_589_nm": 1.77, "refractive_index_at_589_nm_by_polarisation": {"across c": 1.76, "along c": 1.8}, "birefringence_at_long_wavelengths": 0.039, "birefringence_at_589_nm": 0.043, "abbe_number": 41, "onset_of_direct_absorption_at_1_per_μm_eV": 5.23, "onset_above_band_gap_eV": 0.14, "onset_of_direct_absorption_at_10_per_μm_eV": 5.34, "direct_absorption_at_589_nm_per_μm": 0, "efficiency_of_an_ideal_solar_cell_0.5_μm_thick_by_direct_absorption_percent": 0.0}, "ground_state": {"method": "r²SCAN+rVV10", "program": "dft", "energy_above_hull_meV_per_atom": 231, "magnetic_order": "none"}, "notes_on_the_results": {"notes": ["Every transition is moved up by 1.03 eV, which makes the least direct gap 5.23 eV, as in HSE06. The band gap in HSE06 is 5.09 eV, and without phonons nothing is absorbed between the two.", "The transition across r²SCAN+rVV10's least direct gap, at the zone-boundary point k = (0, 1, 0.5), is weak: its Kane energy 2|p|²/m is 0.63 eV, as a mean over polarisations (0.45 across c and 0.98 along c). Several states lie at each end, and the Kane energy is summed over those at one end. The first transition at that point whose mean Kane energy is 1 eV or more lies 0.38 eV higher.", "The polarisations' onsets lie close together: their spread, from where one reaches 1 per μm to where all do, is 0.01 eV.", "Up to 12 eV, the mean ε₂, smoothed by 0.1 eV, has peaks of 1.5 at 5.7 eV, 1.8 at 7.4 eV and 2.4 at 9.4 eV.", "The remaining notes are on the crystal's structure and ground state.", "Its volume ends 7% smaller than in the measured structure from which it began. The calculation leaves out thermal and zero-point expansion."]}, "run_times": {"this_property": ["HSE06 single point with band energies (22 atoms, 28 k-points, bands at 4 k-points): 14 s on 16 vCPUs (AMD EPYC).", "r²SCAN+rVV10 single point with independent-particle optics (22 atoms, 100 k-points, 76 bands, k·p interpolation between the k-points): 30 s on 4 vCPUs (AMD EPYC).", "r²SCAN+rVV10 single point with independent-particle optics (22 atoms, 100 k-points, 1 k-point for the optics, 32 empty bands): 17 s on 4 vCPUs (AMD EPYC).", "Together these used 6.9 vCPU-minutes."]}}